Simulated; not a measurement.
{"formula": "SnSe", "space_group": "Cmcm", "property": "electronic permittivity and Born charges", "method": {"name": "HSE06 perturbation theory, with the ions held, on the structure from r²SCAN+rVV10", "program": "dft", "known_error": "In our tests of HSE06 on 19 crystals without moments, the electronic permittivity was typically 2% from the measured one, and at worst 35% too low."}, "notes": ["The indices and the reflectance, at normal incidence, hold well below the gap and above the vibrations, and the polarisability is by Clausius and Mossotti's relation. A single permittivity is a mean over directions, and the single index and the reflectance follow from the mean electronic permittivity. The principal indices are listed lowest first, and the birefringence is their spread.", "Tensors have x along a and y in the plane of a and b, and a Born tensor is that of the atom at its site's listed position, with a row for each direction of the field.", "The values leave out spin–orbit coupling.", "The remaining notes are on the crystal's structure and ground state.", "A real form can lie above another if it is made at high pressure or temperature. DFT can also misrank two forms, as r²SCAN puts rutile above anatase, and hcp Co above bcc."], "caution": "Some of these results are doubtful; see the notes after them.", "values": {"electronic_permittivity": 20.3, "refractive_index": 4.51, "principal_refractive_indices": [3.666, 4.757, 4.989], "birefringence": 1.324, "reflectance_below_the_gap": 0.406, "electronic_polarisability_Å3_per_formula_unit": 10.9, "electronic_permittivity_tensor": [[22.6, 0, 0], [0, 13.4, 0], [0, 0, 24.9]], "born_charges_e": [{"site": "Sn", "mean": 4.91, "tensor": [[5.71, 0, 0], [0, 3.14, 0], [0, 0, 5.86]]}, {"site": "Se", "mean": -4.91, "tensor": [[-5.71, 0, 0], [0, -3.14, 0], [0, 0, -5.86]]}]}, "measured": ["Measured on SnSe (Pnma): electronic permittivity 18 (single crystal, along b, 295 K, far-infrared reflectance).", "Measured on SnSe (orthorhombic distorted rock salt, Pnma): refractive index 3.9 (300 K)."], "structure": {"cell": {"a": 4.249, "b": 11.787, "c": 4.224}, "sites": [["Sn", "4c", 0, 0.1252, 0.25], ["Se", "4c", 0, 0.3547, 0.25]], "relaxed_in": "r²SCAN+rVV10", "starting_structure": "a calculated one from the Materials Project"}, "ground_state": {"method": "r²SCAN+rVV10", "program": "dft", "energy_above_hull_meV_per_atom": 20, "magnetic_order": "none"}, "notes_on_the_results": {"notes": ["Light that passes straight through the layers has indices of 4.757 and 4.989, which differ by 0.232.", "Where the gap without exact exchange is narrow or closed, as it is here, HSE06's electronic permittivity can be far off.", "The structure's stability wasn't tested in HSE06. In r²SCAN+rVV10 a vibration at Γ is imaginary, at 66i cm⁻¹.", "The remaining notes are on the crystal's structure and ground state.", "The crystal lies 20 meV per atom above another structure of this formula, one from the Materials Project in space group Pnma.", "In r²SCAN+rVV10, a gap as narrow as this crystal's is often half the real one, or less."]}, "run_times": {"this_property": ["HSE06 single point (4 atoms, 72 k-points): 27 s on 16 vCPUs (AMD EPYC).", "HSE06 DFPT permittivity and Born charges with their ground state (4 atoms, 72 k-points, 2,520-point k-mesh for the field's response in a reduced basis, 18-point k-mesh for the exact exchange in that response): 11 min on 32 vCPUs (Intel Xeon).", "Together these used 6.0 vCPU-hours."]}}